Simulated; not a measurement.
{"title": "Selective deposition: binding and first reactions of H₂ [hydrogen] on Co(0001), with a full layer of H in fcc hollows", "notation": "A star marks what is bound to the surface.", "series": [{"series": "Selective deposition: H₂ [hydrogen] on each surface", "what_changes": "the surface"}, {"series": "Selective deposition: each co-reactant on Co(0001), with a full layer of H in fcc hollows", "what_changes": "the co-reactant"}], "method": {"slab": "The slab was cut from the bulk crystal, with 4 atomic layers. The lowest 2 are held at the bulk's places. For this record DFT relaxed all but the 32 held atoms of the slab's 80 (Co₆₄H₁₆), in a periodic cell of 9.85 by 9.85 Å at 120° (0.84 nm²) that is 22.5 Å high.", "dft": "Plane-wave PAW DFT in our DFT code, with a cutoff of 510 eV (around which the plane waves fade out), a 3×3 mesh of k-points shifted from Γ by 0.5 and 0.5 of a step, Gaussian smearing of 0.2 eV and a dipole correction. Each gas is one molecule in a box, at the same cutoff. Structures were converged on r²SCAN+rVV10's own forces, to 0.03 eV/Å unless a doubt says otherwise, by our optimiser, in which a learned potential only chooses the next point. Each energy is then a single point with a search for lower electronic states, magnetic ones included. That search keeps the slab's magnetic order.", "search_for_poses": "Poses of the whole molecule were proposed by the learned potential PET-MAD-S 1.6.0 and another learned potential, from 208 starts and by brief heating. DFT relaxed 7 of the lowest. The bound state is the lowest that stayed whole, of those and of the reactions' own starts, and a lower one may exist.", "search_for_reactions": "The sorts of reaction were chosen by rule, from the molecule's groups and the face's sites. Each was searched with the potential PET-OMat (PET-OMat-S 1.0, learned from PBE with spin), with D3(BJ) added, from many docked starts at a few sites of each kind and from the lowest poses, by climbing from half-made bonds and by driving them. DFT followed the likeliest paths of the likeliest sorts, going by their tops and by how firmly their products are held. A product is its own path's, and a lower one may lie at another site. A saddle has a negative curvature in DFT, and was followed down on both sides. No barrier was searched for between the gas, the bound state and a path's own start. A lower path, or another reaction altogether, may exist.", "warnings": "The optimiser's points go through the program's interface for dynamics, which can warn of a trajectory's energy whenever the search jumps to an unrelated structure. A real change of electronic state at a given structure shows against its single point, and is then listed as a doubt.", "states": "All of these are r²SCAN+rVV10's, unless a key names another method. An atom's number is its place in the cell, and a bonded neighbour is any atom within about 1.3 times the sum of the covalent radii, which at a saddle can be a mere contact. Energies count from the surface before the step, with any arriving gas far away. An imaginary wavenumber is from DFT's curvature along a direction that the optimiser's model gave, so its size is a lower limit. Atoms' moments are Hirshfeld's. Where a molecule has no bound empty level, its LUMO is a state of its box. A d band's centre is taken from 10 eV below the Fermi level to 5 eV above. The dipole is the whole cell's, and is positive where its positive end is on top. Lists of vibrations hold the other atoms still, and so can give a smaller imaginary one. Positions are those of the molecule and the atoms that hold it, with the vacuum along +z."}, "known_errors": ["This method's transition states missed our check against measurements: r²SCAN+rVV10 put 18 of 19, mostly of small molecules on silicon and metals, lower against the gas than experiments do, and was off by 0.38 eV on average (76% of their mean size, or 3.7 decades in a rate at 250 °C), and rev-vdW-DF2 by 0.30 eV (59%). A second check judged r²SCAN+rVV10's mean errors by pass marks that we fixed beforehand. Its measurements are mostly of small molecules, and its desorptions mostly of weakly bound ones, near 200 K. The 55 free-energy barriers to desorption from metals were 22% off, mostly too high, which passes, but is no better than guessing one value for all (rev-vdW-DF2 was 30% off, mostly too low, and misses). Without Au and Ag r²SCAN+rVV10's error is 32%, which would miss. The 31 on bare oxides and graphite were 18% off, which passes (rev-vdW-DF2 was 29% off, and misses). The 20 prefactors of desorption were 1.5 decades off, mostly too high, which only just passes, but is no better than guessing one value for all. The 16 free-energy barriers to a first reaction on metals were 26% off, mostly too low, which misses (rev-vdW-DF2 was 26% off, mostly too low, and misses). The 14 free-energy barriers to a layer's decomposition on metals were 51% off, mostly too high, which misses, and is no better than guessing one value for all (rev-vdW-DF2 was 50% off, and misses). The worst was four times too high, in a perfect layer that left its fragments no free site, and 3 more layers gave no value. The 10 chances that a precursor reacts at a collision were 4.2 decades off, too high in 8, which misses, and is no better than guessing one value for all (rev-vdW-DF2 was 4.0 decades off, too high in 8, and misses). About half of those references are our estimates from the dose that saturates a face, whereas the calculation is for its best site. The 12 chances that H₂ or CH₄ reacts at a collision with a metal were 1.6 decades off, too high in 12, which passes (rev-vdW-DF2 was 1.0 decades off, too high in 10, and passes). The 43 full layers' densities were 27% off, which misses. On metals the outcome was right for 42 of 43 molecules that react on heating, and 18 of 27 that leave whole, which misses. Another 5 of its slowest cases hadn't ended. No rate was checked for a precursor of Mo, Ru or Hf, on a native oxide, or for any precursor on a layer.", "In r²SCAN+rVV10, 39 bound states moved by 0.02 eV on average (1% of the binding), and by 0.2 eV at most. The tops of 34 fastest reactions moved by 0.11 eV (11% of the barrier): four were lower by 0.1 to 0.5 eV, and three were higher, the worst by 0.8 and 1.2 eV. Once a slower reaction's top fell by 0.5 eV, which made it the fastest. Both searches share their potentials and their rules for sites, so they can miss the same path.", "Four cases with cobalt's spin, three of them on its oxide, were repeated in VASP as r²SCAN+rVV10 single points. Of their 14 energies, 12 agree within 0.03 eV (by 1% of their mean size, on average). The other two are 0.4 and 1.1 eV higher in VASP (32% and 24%), which kept another spin in the first, and probably another electronic state in the second. Two repeats on the metal didn't finish.", "Outside the rates, energies are electronic ones, extrapolated to no smearing, with no zero-point, thermal or entropy terms and no spin–orbit coupling. They hold for this slab and coverage, and the slab's size wasn't varied for this case.", "The face is one ideal slab, without steps, defects or impurities other than any that its description names, and it carries one such molecule in each cell.", "These are calculated steps on ideal slabs, and no forecast of whether or where a film grows, even where the methods agree. A rule that we built on such steps called 22 of 50 published cases of selective deposition rightly (44%), where always saying “no selectivity” gets 25."], "binding": {"value": {"quantity": "adsorption energy, which is negative where it binds. With its sign turned it's the barrier to desorption, if none lies in the way of adsorption", "eV": {"r²SCAN+rVV10": -0.04, "optB88-vdW": -0.06, "rev-vdW-DF2": -0.05, "RPBE": 0.02}, "agreement": "The slab's 3 methods with dispersion agree on the sign, and span 0.02 eV, about a value near zero."}, "relaxed_poses_above_the_lowest_in_r²SCAN+rVV10_eV": "0.00, 0.00, 0.00, 0.00, 0.00, 0.00, 0.03. These are the relaxations' own energies, before any search for a lower magnetic state.", "held_by": "no bond or hydrogen bond, going by distances", "shortest_distances_Å": {"its H to the face's Co": 3.31}, "states": {"the surface alone": {"bonded_neighbours_Å": {"Co49": "H68 1.70, H69 1.70, H72 1.70, 9 Co at 2.43 to 2.47", "H72": "Co52 1.70, Co53 1.70, Co49 1.70"}, "bader_charges_e": {"Co49": 0.28, "H72": -0.31}, "moments_muB": {"cell": 113.69, "Co49": 1.64, "H72": 0.0}, "work_function_eV": 4.83, "d_band_centres_from_the_fermi_level_eV": {"Co49": -2.13}, "cell's_moment_by_method_muB": {"r²SCAN+rVV10": 113.7, "rev-vdW-DF2": 98.8, "optB88-vdW": 98.1, "RPBE": 100.6}, "dipole_e_Å": 0.15}, "the free molecule": {"bonded_neighbours_Å": {"H81": "H82 0.74", "H82": "H81 0.74"}, "bader_charges_e": {"H81": 0.0, "H82": 0.0}, "homo_lumo_gap_eV": {"r²SCAN+rVV10": 10.91}}, "the bound molecule": {"bonded_neighbours_Å": {"Co49": "H68 1.70, H69 1.70, H72 1.70, 9 Co at 2.43 to 2.47", "H72": "Co52 1.69, Co53 1.70, Co49 1.70", "H81": "H82 0.74", "H82": "H81 0.74"}, "bader_charges_e": {"Co49": 0.28, "H72": -0.3, "H81": 0.0, "H82": -0.01, "sum over the atoms from the gas": -0.01}, "moments_muB": {"cell": 113.69, "Co49": 1.64, "H72": 0.0, "H81": 0.0, "H82": 0.0}, "work_function_eV": 4.83, "dipole_e_Å": 0.15}}, "vibrations": {"method": "r²SCAN+rVV10, harmonic, with imaginary wavenumbers written as negative", "moving_atoms": "H2", "zero_point_energy_less_the_reactants_eV": 0.02, "wavenumbers_per_cm": [4397, 132, 111, 110, 40, 22]}, "positions_Å": "Co49 1.23 0.71 12.03; Co52 2.46 -1.42 12.04; Co53 3.69 0.71 12.03; H72 2.46 0.00 12.96; H81 1.26 0.69 16.08; H82 1.26 0.71 15.34"}, "reactions": [{"sort": "scission of its H–H bond", "equation": "H₂ → H* + H*", "reacting_bonds": {"where_the_path's_search_began": "with the molecule's H brought to a CoH₃ bonded to nine Co, and its H to a CoH₃ bonded to nine Co", "bonds_to_break": ["H82–H81"], "pairs_that_the_search_drew_together": ["H81–Co52", "H82–Co49"]}, "outcome": "One saddle was found on the path.", "values": [{"quantity": "barrier, from the bound molecule to the highest saddle", "eV": {"r²SCAN+rVV10": 1.22, "optB88-vdW": 1.5, "rev-vdW-DF2": 1.39, "RPBE": 1.59}, "agreement": "The slab's 3 methods with dispersion span 0.28 eV, or 23% of r²SCAN+rVV10's value."}, {"quantity": "energy of the highest saddle, from the reactants apart", "eV": {"r²SCAN+rVV10": 1.17, "optB88-vdW": 1.44, "rev-vdW-DF2": 1.34, "RPBE": 1.61}}, {"quantity": "reaction energy with all the products on the surface, from the reactants apart", "eV": {"r²SCAN+rVV10": 1.11, "optB88-vdW": 1.37, "rev-vdW-DF2": 1.27, "RPBE": 1.54}}], "states": [{"state": "the path's start", "is": "a minimum", "energy_eV": -0.04, "lengths_Å": {"H82–H81": 0.74, "H81–Co52": 4.43, "H82–Co49": 3.9}, "bonded_neighbours_Å": {"Co49": "H68 1.70, H69 1.70, H72 1.70, 9 Co at 2.43 to 2.46", "Co52": "H72 1.69, H67 1.70, H71 1.70, 9 Co at 2.44 to 2.47", "H81": "H82 0.74", "H82": "H81 0.74"}, "bader_charges_e": {"Co49": 0.28, "Co52": 0.28, "H81": 0.0, "H82": 0.0, "sum over the atoms from the gas": 0.0}, "moments_muB": {"cell": 113.69, "Co49": 1.65, "Co52": 1.64, "H81": 0.0, "H82": 0.0}, "work_function_eV": 4.82, "dipole_e_Å": 0.15}, {"state": "the saddle", "is": "a saddle", "energy_eV": 1.17, "lengths_Å": {"H82–H81": 1.48, "H81–Co52": 2.19, "H82–Co49": 1.46}, "imaginary_wavenumber_per_cm": 573, "bonded_neighbours_Å": {"Co49": "H82 1.46, H81 1.47, H68 1.57, H69 1.57, H72 1.57, Co64 2.50, Co52 2.50, Co54 2.58, Co50 2.58, Co61 2.59, Co53 2.59, Co36 2.80", "Co52": "H67 1.72, H71 1.74, H72 1.83, 9 Co at 2.41 to 2.53", "H81": "Co49 1.47", "H82": "Co49 1.46"}, "bader_charges_e": {"Co49": 0.2, "Co52": 0.31, "H81": -0.03, "H82": -0.04, "sum over the atoms from the gas": -0.08}, "moments_muB": {"cell": 112.47, "Co49": 0.44, "Co52": 1.74, "H81": 0.0, "H82": -0.02}, "work_function_eV": 4.67, "dipole_e_Å": 0.23}, {"state": "the path's end", "is": "a minimum", "energy_eV": 1.11, "lengths_Å": {"H82–H81": 1.81, "H81–Co52": 1.81, "H82–Co49": 1.45}, "bonded_neighbours_Å": {"Co49": "H82 1.45, H81 1.53, H68 1.56, H72 1.56, H69 1.56, 9 Co at 2.52 to 2.79", "Co52": "H71 1.74, H67 1.74, H81 1.81, 9 Co at 2.41 to 2.53", "H81": "Co49 1.53, Co64 1.81, Co52 1.81", "H82": "Co49 1.45"}, "bader_charges_e": {"Co49": 0.23, "Co52": 0.32, "H81": -0.15, "H82": -0.06, "sum over the atoms from the gas": -0.21}, "moments_muB": {"cell": 112.43, "Co49": 0.37, "Co52": 1.71, "H81": 0.0, "H82": -0.02}, "work_function_eV": 4.72, "dipole_e_Å": 0.2, "other_bonds_since_the_reactants": "Co49–H81 and Co64–H81 formed"}], "vibrations_at_its_top": {"method": "r²SCAN+rVV10, harmonic, with imaginary wavenumbers written as negative", "moving_atoms": "H2", "zero_point_energy_less_the_reactants_eV": 0.07, "wavenumbers_per_cm": [2020, 1939, 675, 498, 429, -491]}, "positions_Å": {"the saddle": "Co49 1.23 0.66 12.53; Co52 2.50 -1.43 12.00; H81 1.23 -0.45 13.49; H82 1.24 0.95 13.96", "the path's end": "Co49 1.23 0.70 12.48; Co52 2.50 -1.44 12.02; Co64 -0.03 -1.44 12.01; H81 1.23 -0.71 13.09; H82 1.24 0.90 13.92"}}], "rates": {"about": "Rates are by transition-state theory, from each named method's energies on r²SCAN+rVV10's structures, with a value for each temperature. The spread is the range of the methods' logarithms. rev-vdW-DF2 and optB88-vdW are close kin, so their agreement shows little. Gases are ideal, with their translation, rigid rotation, symmetry number and spin. Calculated vibrations are r²SCAN+rVV10's harmonic ones, of the whole molecule and of the surface's light atoms that it engages. A small imaginary one counts as real, and any under 50 cm⁻¹ is raised to that. Every site is taken to cover 0.2 nm², to match the calculated one, to ignore its neighbours and to trap each molecule that strikes it while it's empty. Desorption follows from that by detailed balance. “At once” marks a constant over kT/h, about 10¹³ s⁻¹, where this theory fails and no spread is given. A reaction's rate is how fast an unreacted site is converted for good, if that were its only reaction. A product can fall back until its by-product leaves, or until a further step uses it up, which is assumed to take a second. Only the time that a site spends unreacted is counted, so a rate can exceed that step's. An H atom that splits off an arriving molecule on a metal is assumed not to return. The rate includes the wait for a molecule, so it can't exceed the collisions, and methods that all reach that limit may still differ on the barrier. Tunnelling, other conformers and a weakly bound molecule's free gliding are left out, so the spread isn't the whole error. These are single steps on an ideal face, and not rates of growth.", "celsius": [150, 250, 350, 450], "gas_pressure_Pa": 10, "log10_collisions_with_a_site_per_second": [5.3, 5.2, 5.2, 5.1], "the_whole_molecule": {"vibrations": "calculated", "entropy_of_adsorption_J_per_mol_K_at_250_C_and_1_bar": -44, "desorption": {"log10_prefactor_per_second_at_250_C": 11.3, "log10_rate_constant_per_second": {"r²SCAN+rVV10": [11.8, 11.7, 11.6, 11.6], "rev-vdW-DF2": [11.8, 11.7, 11.6, 11.5], "optB88-vdW": [11.6, 11.5, 11.5, 11.4], "spread": [0.2, 0.2, 0.1, 0.2]}}, "log10_share_of_sites_taken_if_it_did_not_react": {"r²SCAN+rVV10": [-6.6, -6.5, -6.5, -6.4], "rev-vdW-DF2": [-6.5, -6.5, -6.4, -6.4], "optB88-vdW": [-6.3, -6.3, -6.3, -6.3], "spread": [0.3, 0.2, 0.2, 0.1]}}, "reactions": [{"equation": "H₂ → H* + H*", "note": "By r²SCAN+rVV10 at 150 °C its H could return within a second, so its rate holds only if that H is carried off.", "vibrations": "calculated", "over_its_transition_state_from_the_bound_molecule": {"log10_prefactor_per_second_at_250_C": 9.1, "arrhenius_activation_energy_eV_at_250_C": {"r²SCAN+rVV10": 1.17, "rev-vdW-DF2": 1.34, "optB88-vdW": 1.45}, "log10_rate_constant_per_second": {"r²SCAN+rVV10": [-4.9, -2.2, -0.4, 0.9], "rev-vdW-DF2": [-6.9, -3.9, -1.8, -0.3], "optB88-vdW": [-8.3, -4.9, -2.7, -1.1], "spread": [3.4, 2.7, 2.3, 2.0]}}, "log10_reverse_rate_constant_per_second": {"r²SCAN+rVV10": [12.7, 12.7, 12.8, 12.9], "rev-vdW-DF2": [12.5, 12.6, 12.7, 12.7], "optB88-vdW": [12.6, 12.7, 12.7, 12.8], "spread": [0.2, 0.1, 0.1, 0.2]}, "log10_chance_that_a_colliding_molecule_reacts_before_it_leaves": {"r²SCAN+rVV10": [-16.9, -14.1, -12.2, -10.8], "rev-vdW-DF2": [-18.8, -15.7, -13.6, -12.0], "optB88-vdW": [-20.0, -16.6, -14.3, -12.7], "spread": [3.1, 2.5, 2.1, 1.9]}, "log10_rate_per_site_per_second": {"r²SCAN+rVV10": [-11.6, -8.9, -7.1, -5.7], "rev-vdW-DF2": [-13.6, -10.5, -8.4, -6.9], "optB88-vdW": [-14.7, -11.4, -9.2, -7.5], "spread": [3.1, 2.5, 2.1, 1.8]}}]}, "run_times": ["placing of the adsorbate's starts, by geometry alone: 2 s on 4 vCPUs (Intel Xeon).", "relaxations with a learned potential, and not DFT, 2 runs (82 atoms): 1 to 8 s each on one shared H100.", "anneals by molecular dynamics, and relaxations with a learned potential, and not DFT, 2 runs (82 atoms): 51 to 70 s each on one shared H100.", "search for poses with the learned potential PET-MAD-S 1.6.0 and D3 (82 atoms): 336 s on 16 vCPUs (Intel Xeon).", "r²SCAN+rVV10 relaxation in our DFT code, with the learned potential PET-OMat choosing the steps, 10 runs (80 to 82 atoms): 383 to 4,372 s each on 16 vCPUs (AMD EPYC, Intel Xeon).", "r²SCAN+rVV10 single point in our DFT code, with a search for lower electronic states, 7 runs (80 to 82 atoms): 333 to 1,017 s each on 16 vCPUs (AMD EPYC, Intel Xeon).", "r²SCAN+rVV10 relaxation of a molecule in our DFT code, with the learned potential PET-MAD choosing the steps (2 atoms): 15 s on 8 vCPUs (AMD EPYC).", "r²SCAN+rVV10 single point of a molecule in our DFT code, with a search for lower electronic states (2 atoms): 15 s on 8 vCPUs (AMD EPYC).", "search for the step's paths with the learned potential PET-OMat and D3(BJ) (82 atoms): 672 s on 16 vCPUs (Intel Xeon).", "r²SCAN+rVV10 search for saddles and their ends in our DFT code, with the learned potential PET-OMat choosing the steps (82 atoms): 4,104 s on 32 vCPUs (Intel Xeon).", "rev-vdW-DF2 single point of a molecule in our DFT code, with a search for lower electronic states (2 atoms): 9 s on 8 vCPUs (AMD EPYC).", "optB88-vdW single point of a molecule in our DFT code, with a search for lower electronic states (2 atoms): 10 s on 8 vCPUs (AMD EPYC).", "RPBE single point of a molecule in our DFT code, with a search for lower electronic states (2 atoms): 5 s on 8 vCPUs (AMD EPYC).", "rev-vdW-DF2 single point in our DFT code, with a search for lower electronic states, 2 runs (80 to 82 atoms): 386 to 686 s each on 16 vCPUs (Intel Xeon).", "optB88-vdW single point in our DFT code, with a search for lower electronic states, 2 runs (80 to 82 atoms): 280 to 530 s each on 16 vCPUs (Intel Xeon).", "RPBE single point in our DFT code, with a search for lower electronic states, 2 runs (80 to 82 atoms): 188 to 385 s each on 16 vCPUs (Intel Xeon).", "rev-vdW-DF2 single points on 3 structures in our DFT code, with a search for lower electronic states (82 atoms): 1,361 s on 16 vCPUs (Intel Xeon).", "optB88-vdW single points on 3 structures in our DFT code, with a search for lower electronic states (82 atoms): 1,340 s on 16 vCPUs (Intel Xeon).", "RPBE single points on 3 structures in our DFT code, with a search for lower electronic states (82 atoms): 1,317 s on 16 vCPUs (Intel Xeon).", "r²SCAN+rVV10 force constants by finite differences in our DFT code, 4 runs (80 to 82 atoms): 715 to 3,016 s each on 16 vCPUs (AMD EPYC, Intel Xeon).", "r²SCAN+rVV10 force constants by finite differences in our DFT code (2 atoms): 29 s on 8 vCPUs (AMD EPYC)."]}